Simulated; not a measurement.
{"formula": "RbTcO4", "space_group": "I4_1/a", "property": "spin–orbit splittings at the band edges", "method": {"name": "r²SCAN with spin–orbit coupling", "program": "dft", "known_error": "In our tests on 11 semiconductors with no atom heavier than tellurium, r²SCAN's split-off energies were typically 5% under the measured ones (in Carrier and Wei, arXiv:cond-mat/0403409), while its gaps are usually too narrow, and its spin splittings have had only one test against measurement (Sakano et al., arXiv:1205.3005)."}, "notes": ["The bands, and so the gap, were made self-consistent with spin–orbit coupling, with no atom moved.", "The crystal has an inversion, which with time reversal keeps every level twofold, so no band's spins are split.", "Coordinates of k are in the reciprocal axes of the conventional cell.", "The remaining notes are on the crystal's structure and ground state.", "The gap in r²SCAN is typically 20 to 30% too narrow, by our tests."], "structure": {"origin_choice": 2, "cell": {"a": 5.842, "c": 13.137}, "sites": [["Rb", "4a", 0, 0.25, 0.125], ["Tc", "4b", 0, 0.25, 0.625], ["O", "16f", 0.1115, 0.0365, 0.6996]], "relaxed_in": "r²SCAN", "starting_structure": "a calculated one from the Materials Project"}, "values": {"r²SCAN_gap_without_the_coupling_eV": 3.88, "r²SCAN_gap_with_the_coupling_eV": 3.88, "valence_top_at": "near k = (0.12, 0.12, 0)", "conduction_bottom_at": "Γ", "valence_spin_splitting_meV": 0, "valence_spin_splitting_coefficient_α_eV_Å": 0, "conduction_spin_splitting_meV": 0, "conduction_spin_splitting_coefficient_α_eV_Å": 0}, "ground_state": {"method": "r²SCAN", "program": "dft", "energy_above_hull_meV_per_atom": 0, "magnetic_order": "none"}, "notes_on_the_results": {"notes": ["Without the coupling, neither edge is a threefold level that lies clear of the other bands, so no split-off energy is given.", "The remaining notes are on the crystal's structure and ground state.", "An estimate puts this formula's other structure higher. It rests on a stored DFT result in the DFT code's r²SCAN+rVV10, shifted by a fit to the scale of the DFT code's r²SCAN. Only the shift depends on a structure that a learned potential relaxed."]}, "run_times": {"this_property": ["r²SCAN+SOC single point with band energies (12 atoms, 4×4×4 k-mesh, with a search for the band edges over many further k-points): 6 s on 16 vCPUs (AMD EPYC)."]}}